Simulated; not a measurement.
{"formula": "Ca5Pt2", "space_group": "C2/c", "property": "relaxed structure and formation energy", "method": {"name": "r²SCAN", "program": "our DFT code", "known_error": "On alloys and other crystals with few anions or none in our tests, it missed measured formation enthalpies by 0.05 eV per atom and volumes by 1.5% on average. Its competing phases and elements may have used one too. Put on one zero, their energies agreed within 0.13 meV per atom in nine of ten, but about one magnetic run in fifty ended in another state."}, "notes": ["A learned potential took the relaxation's first steps, and DFT finished it. No distortion of lower symmetry was looked for, except any that an order of spins or orbitals brings, so the crystal may be unstable against one.", "The values with spin–orbit coupling rest on a further run, with no atom moved. All the others leave it out. In our tests on six compounds, our DFT code and VASP differed by 0.01 eV per atom on average in the coupling's effect on the formation energy.", "The hull is built from a list of measured and predicted phases of these elements, in the same method. Most of those were relaxed by a learned potential and then loosely by DFT, which in a few left the potential's cell as it was.", "In our tests the cohesive energies of 22 transition metals missed by 0.4 eV per atom on average, and a compound carries its elements' errors in proportion.", "The states at the Fermi level are averaged over about 0.1 eV.", "A label such as Ca1 counts that element's sites, in the structure's order.", "The formation energy is relative to fcc Ca and fcc Pt.", "Our list of phases has no other structure of this formula, so none was compared."], "structure": {"cell": {"a": 16.141, "b": 6.672, "c": 7.614, "beta": 97.49}, "sites": [["Ca", "4e", 0, 0.0713, 0.25], ["Ca", "8f", 0.0891, 0.3935, 0.9173], ["Ca", "8f", 0.2169, 0.078, 0.3223], ["Pt", "8f", 0.111, 0.2142, 0.5838]], "relaxed_in": "r²SCAN", "before_relaxation": {"source": "a calculated one from the Materials Project", "space_group": "C2/c", "cell": {"a": 16.149, "b": 6.664, "c": 7.646, "beta": 97.41}, "sites": [["Ca", "4e", 0, 0.0727, 0.25], ["Ca", "8f", 0.089, 0.3914, 0.9179], ["Ca", "8f", 0.2172, 0.079, 0.322], ["Pt", "8f", 0.1107, 0.2134, 0.5835]]}}, "values": {"formation_energy_eV_per_atom": -0.738, "energy_above_hull_meV_per_atom": 0, "cohesive_energy_eV_per_atom": 3.85, "band_gap_eV": 0.0, "states_at_fermi_level_per_eV_per_atom": 0.53, "unenhanced_sommerfeld_coefficient_mJ_per_K2_per_mol_of_atoms": 1.25, "density_g_per_cm3": 4.82, "volume_Å3_per_atom": 29.04, "magnetic_order": "none", "formation_energy_with_spin_orbit_eV_per_atom": -0.708, "band_gap_with_spin_orbit_eV": 0.0, "states_at_fermi_level_with_spin_orbit_per_eV_per_atom": 0.56, "dimensions_of_bonding": 3, "is_polar": false, "nearest_neighbours_Å": {"Ca–Pt": 2.87}, "neighbours": {"Ca1": "4 Pt (2 at 3.01 and 2 at 3.06 Å) and 6 Ca (2 at 3.47, 2 at 3.58 and 2 at 3.75 Å)", "Ca2": "3 Pt (1 at 2.87, 1 at 2.91 and 1 at 3.44 Å, the nearest two 138° apart) and 8 Ca at 3.58 to 4.00 Å", "Ca3": "3 Pt (1 at 2.93, 1 at 3.04 and 1 at 3.10 Å) and 5 Ca at 3.47 to 3.71 Å", "Pt": "8 Ca at 2.87 to 3.44 Å"}, "lowest_mixture_of_other_formulas": [{"formula": "Ca7Pt3", "space_group": "Pnma", "share_of_atoms": 0.893, "formation_energy_eV_per_atom": -0.769, "structure_is_by_analogy": true}, {"formula": "Ca5Pt", "space_group": "Pnma", "share_of_atoms": 0.107, "formation_energy_eV_per_atom": -0.432, "structure_is_by_analogy": true}], "energy_above_that_mixture_meV_per_atom": -5}, "notes_on_the_results": {"notes": ["The relaxed crystal is itself among the listed phases, one from the Materials Project, and the Materials Project or the COD lists a sample in its space group.", "No moments survive from a start with parallel spins."]}, "run_times": {"relaxation_and_ground_state": ["Our DFT code, r²SCAN single point (14 atoms, 30 k-points, spin-polarised): 28 s on 4 vCPUs (AMD EPYC).", "Our DFT code, r²SCAN single point, 3 runs (14 atoms): from 7 s (100 k-points, light settings) to 16 s (100 k-points, spin-polarised, light settings) on 16 vCPUs (AMD EPYC), summing to 39 s.", "Our DFT code, r²SCAN relaxation (14 atoms, 100 k-points, 4 steps): 14 s on 16 vCPUs (AMD EPYC).", "Our DFT code, r²SCAN single point with band energies (14 atoms, 120 k-points, bands at 172 k-points): 19 s on 16 vCPUs (AMD EPYC).", "Our DFT code, r²SCAN single point with density of states (14 atoms, 50 k-points, 400-point k-mesh for the density of states): 15 s on 16 vCPUs (AMD EPYC).", "Our DFT code, r²SCAN+SOC single point with density of states (14 atoms, 50 k-points, 400-point k-mesh for the density of states): 57 s on 16 vCPUs (AMD EPYC).", "Together these used 40 vCPU-minutes."]}}